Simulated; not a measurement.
{"formula": "K2BaCeBr8", "space_group": "Pmmm", "property": "band gap", "method": {"name": "HSE06, without phonons or spin–orbit coupling, but for the values that name the coupling", "program": "dft", "known_error": "In our three tests on gaps that end in an empty f level, HSE06 without spin–orbit coupling lay 0 to 1.1 eV above the measured optical gap."}, "notes": ["Coordinates of k are in the reciprocal axes of the conventional cell.", "The remaining notes are on the crystal's structure and ground state.", "r²SCAN leaves the 4f electron of trivalent Ce at the Fermi level, which can make an insulator a metal. A partly filled 4f shell has several states in r²SCAN, and a calculation can end in one that is up to 0.1 eV per atom above the lowest."], "caution": "The crystal's structure or ground state is in some doubt; see the notes after the results.", "structure": {"cell": {"a": 5.21, "b": 7.688, "c": 10.365}, "sites": [["K", "2q", 0, 0, 0.2505], ["Ba", "1f", 0.5, 0.5, 0], ["Ce", "1h", 0.5, 0.5, 0.5], ["Br", "2m", 0, 0.2501, 0], ["Br", "2n", 0, 0.2866, 0.5], ["Br", "4v", 0.5, 0.2689, 0.2806]], "relaxed_in": "r²SCAN+rVV10", "starting_structure": "a calculated one from the Alexandria database"}, "values": {"band_gap_eV": 1.08, "gap_type": "indirect", "valence_top_at": "zone-boundary point k = (0.5, 0, 0)", "conduction_bottom_at": "zone-boundary point k = (0, 0.5, 0)", "least_direct_gap_eV": 1.27, "least_direct_gap_at": "Γ", "band_gap_with_spin_orbit_eV": 1.02}, "ground_state": {"method": "r²SCAN+rVV10", "program": "dft", "energy_above_hull_meV_per_atom": 77, "band_gap_eV": 0.34, "magnetic_order": "none"}, "notes_on_the_results": {"notes": ["The gap with spin–orbit coupling is HSE06's, less the 0.06 eV that the coupling takes from the gap in r²SCAN on this structure.", "The remaining notes are on the crystal's structure and ground state.", "The crystal's relaxation began in space group P2/m with 12 atoms in the primitive cell, and ended within 0.03 Å of the higher symmetry of space group Pmmm.", "Its Ce comes out tetravalent, with no moment, which is doubtful in a compound without N, O, F or Cl: in our tests Ce was trivalent in all 30 such compounds that had a gap and a measured structure, though most of their formulas ask for that. So the real crystal, if it exists, may have moments on Ce, and then a narrower gap or none, whatever the method's usual error."]}, "run_times": {"this_property": ["HSE06 single point with band energies (12 atoms, 40 k-points, bands at 5 k-points): 2.7 min on 32 vCPUs (Intel Xeon).", "r²SCAN single point, 2 runs (12 atoms): 15 s (24 k-points) and 43 s (96 k-points) on 4 vCPUs (Intel Xeon).", "r²SCAN single point with band energies (12 atoms, 48 k-points, bands at 123 k-points): 14 s on 16 vCPUs (Intel Xeon).", "r²SCAN single point with band energies, 2 runs (12 atoms, 48 k-points): 21 s (bands at 22 k-points) and 23 s (bands at 15 k-points) on 4 vCPUs (Intel Xeon).", "r²SCAN+SOC single point with band energies (12 atoms, 40 k-points, with a search for the band edges over many further k-points): 35 s on 16 vCPUs (Intel Xeon).", "Together these used 1.8 vCPU-hours.", "Of these, the runs added for a study of the band edges with spin–orbit coupling (methods run: r²SCAN, r²SCAN+SOC) used 20 vCPU-minutes.", "A calculation may also rest on runs that weren't added for it."]}}